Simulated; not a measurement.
{"title": "Selective deposition: Hf(NEtMe)₄ [tetrakis(ethylmethylamido)hafnium] on a layer of the inhibitor Si(nPr)(OMe)₃ [trimethoxy(propyl)silane] on bare Ru(0001)", "layer": {"each_molecule_binds_by": "Si(nPr)(OMe)₃ → SiC₆H₁₅O₃* + ½ H₂", "molecules_in_the_full_cell": 3, "molecules_per_nm2": 1.9, "note": "The layer is taken as given here, whether or not it would form and last at a process's temperature."}, "notation": "A star marks what is bound to the surface, and an inhibitor's group is written as its formula in square brackets.", "series": [{"series": "Selective deposition: Hf(NEtMe)₄ [tetrakis(ethylmethylamido)hafnium] on a layer of Si(nPr)(OMe)₃ [trimethoxy(propyl)silane] on each surface", "what_changes": "the surface"}, {"series": "Selective deposition: each precursor on a layer of Si(nPr)(OMe)₃ [trimethoxy(propyl)silane] on bare Ru(0001)", "what_changes": "the precursor"}, {"series": "Selective deposition: Hf(NEtMe)₄ [tetrakis(ethylmethylamido)hafnium] on a layer of each inhibitor on bare Ru(0001)", "what_changes": "the inhibitor"}], "method": {"slab": "The slab was cut from the bulk crystal, with 4 atomic layers. The lowest 2 are held at the bulk's places. Its pattern was then repeated in a wider cell. Learned potentials proposed the layer's packing. For this record DFT relaxed all but the 50 held atoms of the slab's 175 (Ru₁₀₀Si₃C₁₈H₄₅O₉), in a periodic cell of 13.49 by 13.49 Å at 120° (1.57 nm²) that is 32.5 Å high. Those atoms and that height are the full layer's.", "dft": "Plane-wave PAW DFT, with a cutoff of 540 eV (around which the plane waves fade out), a 2×2 mesh of k-points shifted from Γ by 0.5 and 0.5 of a step, Gaussian smearing of 0.2 eV and a dipole correction. Each gas is one molecule in a box, at the same cutoff. Structures were converged on r²SCAN+rVV10's own forces, to 0.05 eV/Å, or at worst 0.1, unless a doubt says otherwise, by our optimiser, in which a learned potential only chooses the next point. Each energy is then a single point with a search for lower electronic states, magnetic ones included. The values in optB88-vdW and rev-vdW-DF2 are such single points on r²SCAN+rVV10's structures, and not those methods' own minima or saddles.", "search": "The structures were proposed by the potential PET-MAD (PET-MAD-S 1.6, learned from r²SCAN without spin), with D3(BJ) added. For binding, the whole precursor was dropped on the layer from up to 26 starts, and the lowest were briefly annealed with the layer. A reaction's own start counts as bound too, unless the potential's way in to it has a hump that would hinder it. A lower start behind such a hump is noted, or listed as a reaction if it binds by over 1.8 eV. Each search's energies count from the lowest, in DFT, of a few forms of the layer alone, among them any lower one that it had itself made. These reactions were searched, unless a note says otherwise: the sort that is fastest on the clean face and up to two others, at the roomiest places that the layer leaves, and the likeliest of a few sorts of attack on the inhibitor. For each, the precursor was lowered into the layer from up to 26 starts, held with its bonds half made, and annealed. The lowest structures were climbed to saddles, or scanned along those bonds. Where the top was low, the precursor was also drawn back out by stages, to look for a higher point on its way in. DFT then converged the best path's top and its products, but didn't follow the path between them. A saddle has a negative curvature in DFT along the reacting bonds, and may have soft unstable motions besides. Where none was reached, the top is a structure that springs held, without the springs' energy, which can lie above or below the true saddle. Where the way in has a top too, the values are for the one whose free energy at 500 K is estimated to be higher, and each rate takes whichever is higher by its own method and temperature. A second learned potential also annealed some of the best structures, and its structure is used where DFT found that clearly lower. A lower pose or path, or another reaction altogether, may exist.", "states": "All of these are r²SCAN+rVV10's, unless a key names another method. An atom's number is its place in the cell, and a bonded neighbour is any atom within about 1.3 times the sum of the covalent radii, which at a saddle can be a mere contact. Energies count from the surface before the step, with any arriving gas far away. The dipole is the whole cell's, and is positive where its positive end is on top. The room above a site is the mean distance to the inhibitors' nearest heavy atom from points 1.5, 3 and 4.5 Å above it, each counted up to 6 Å. Positions are those of the precursor and the atoms that hold it, with the vacuum along +z.", "rates": "Rates are by transition-state theory, from each named method's energies on r²SCAN+rVV10's structures, with a value for each temperature. The spread is the range of the methods' logarithms. rev-vdW-DF2 and optB88-vdW are close kin, so their agreement shows little. Gases are ideal, with their translation, rigid rotation, symmetry number and spin. Estimated vibrations come from a rule of ours, which turns a gas's rigid motions into soft vibrations and is fitted to calculated ones, so their prefactors are only typical ones. On 919 calculated states, most of them outside that fit, it misses the free energy's thermal part by 12% on average (about 13-fold in a rate at 280 °C), and by far more with bulky ligands, so it's shifted to match a like calculated state where there is one. For a bulky precursor that is bonded or reacting on an insulator's layer, that shift instead comes from fits of ours to how tightly its structure is held, made on about 4,000 calculated states. With each face left out in turn, they miss those states' thermal part by 5% on average (about threefold in a rate at 250 °C). They're less sure in the most crowded states, and at a top that is no saddle. On a conductor's layer the same fits are used, and are less sure, since they were made on insulators. They're corrected there by half of their mean miss on the clean face, for that precursor or else for others. Every site is taken to cover 0.2 nm², to match the calculated one, to ignore its neighbours and to trap each molecule that strikes it while it's empty. Desorption follows from that by detailed balance. “At once” marks a constant over kT/h, about 10¹³ s⁻¹, where this theory fails and no spread is given. A reaction's rate is how fast an unreacted site is converted for good, if that were its only reaction. A product can fall back until its by-product leaves, or until a further step uses it up, which is assumed to take a second. Only the time that a site spends unreacted is counted, so a rate can exceed that step's. An H atom that splits off an arriving molecule on a metal is assumed not to return. The rate includes the wait for a molecule, so it can't exceed the collisions, and methods that all reach that limit may still differ on the barrier. Tunnelling, other conformers and a weakly bound molecule's free gliding are left out, so the spread isn't the whole error. These are single steps on an ideal face, and not rates of growth."}, "known_errors": ["This method's transition states missed our check against measurements: r²SCAN+rVV10 put 18 of 19, mostly of small molecules on silicon and metals, lower against the gas than experiments do, and was off by 0.38 eV on average (76% of their mean size, or 3.7 decades in a rate at 250 °C), and rev-vdW-DF2 by 0.30 eV (59%). A second check judged r²SCAN+rVV10's mean errors by pass marks that we fixed beforehand. Its measurements are mostly of small molecules, and its desorptions mostly of weakly bound ones, near 200 K. The 55 free-energy barriers to desorption from metals were 22% off, mostly too high, which passes, but is no better than guessing one value for all (rev-vdW-DF2 was 30% off, mostly too low, and misses). Without Au and Ag r²SCAN+rVV10's error is 32%, which would miss. The 31 on bare oxides and graphite were 18% off, which passes (rev-vdW-DF2 was 29% off, and misses). The 20 prefactors of desorption were 1.5 decades off, mostly too high, which only just passes, but is no better than guessing one value for all. The 16 free-energy barriers to a first reaction on metals were 26% off, mostly too low, which misses (rev-vdW-DF2 was 26% off, mostly too low, and misses). The 14 free-energy barriers to a layer's decomposition on metals were 51% off, mostly too high, which misses, and is no better than guessing one value for all (rev-vdW-DF2 was 50% off, and misses). The worst was four times too high, in a perfect layer that left its fragments no free site, and 3 more layers gave no value. The 10 chances that a precursor reacts at a collision were 4.2 decades off, too high in 8, which misses, and is no better than guessing one value for all (rev-vdW-DF2 was 4.0 decades off, too high in 8, and misses). About half of those references are our estimates from the dose that saturates a face, whereas the calculation is for its best site. The 12 chances that H₂ or CH₄ reacts at a collision with a metal were 1.6 decades off, too high in 12, which passes (rev-vdW-DF2 was 1.0 decades off, too high in 10, and passes). The 43 full layers' densities were 27% off, which misses. On metals the outcome was right for 42 of 43 molecules that react on heating, and 18 of 27 that leave whole, which misses. Another 5 of its slowest cases hadn't ended. No rate was checked for a precursor of Mo, Ru or Hf, on a native oxide, or for any precursor on a layer.", "The layer is one packing in a small periodic cell, on an ideal slab, and a missing molecule repeats in every cell. A real layer has a range of gaps, and boundaries and dirt, and can spread aside to make room. A co-reactant can also change it, as by hydrolysing a silane's remaining ligands. So these numbers don't say whether a real film grows. No barrier in a layer has been checked against a measurement.", "Forty cases on layers were searched again, from another seed and with twice the effort. In r²SCAN+rVV10, 76 bound states moved by 0.06 eV on average (5% of the binding), and three were lower by 0.2 to 0.9 eV. 126 reactions' tops moved by 0.15 eV (13% of their mean distance from the gas's level): 12 were lower by 0.2 to 1.3 eV, and 14 higher by 0.2 to 1.0. So the fastest rate at 250 °C moved over a hundredfold on 17 of 75 faces. Both searches share their potentials and their rules for sites, and can miss the same path.", "Outside the rates, energies are electronic ones, extrapolated to no smearing, with no zero-point, thermal or entropy terms and no spin–orbit coupling. They hold for this slab and coverage, and the slab's size wasn't varied for this case.", "These are calculated steps on ideal slabs, and no forecast of whether or where a film grows, even where the methods agree. A rule that we built on such steps called 22 of 50 published cases of selective deposition rightly (44%), where always saying “no selectivity” gets 25."], "on_the_full_layer": {"the_layer_alone": {"room_above_the_roomiest_site_Å": 2.7, "work_function_eV": 2.79, "dipole_e_Å": 2.05}, "binding": {"value": {"quantity": "adsorption energy of the whole precursor, which is negative where it binds", "eV": {"r²SCAN+rVV10": -0.91, "optB88-vdW": -1.15, "rev-vdW-DF2": -0.76}, "agreement": "The slab's 3 methods with dispersion agree on the sign, and span 0.39 eV, or 43% of r²SCAN+rVV10's value."}, "held_by": "no bond or hydrogen bond, going by distances", "shortest_distances_Å": {"its H to an inhibitor's H": 2.24}, "height_of_its_Hf_above_the_undisturbed_layer's_highest_heavy_atom_Å": 2.3, "bader_charge_of_the_bound_molecule_e": 0.01}, "reactions": [{"sort": "scission of one of its C–H bonds", "equation": "Hf(NEtMe)₄ → C₁₂H₃₁HfN₄* + H*, by C–H scission", "outcome": "DFT converged a saddle.", "doubts": ["Some of these results are doubtful; see the notes after them."], "values": [{"quantity": "energy of the saddle, from the layer and the gas apart", "eV": {"r²SCAN+rVV10": 0.21, "optB88-vdW": 0.23, "rev-vdW-DF2": 0.53}, "agreement": "The slab's 3 methods with dispersion agree on the sign, and span 0.32 eV, or 152% of r²SCAN+rVV10's value."}, {"quantity": "barrier, from the bound precursor to the saddle", "eV": {"r²SCAN+rVV10": 1.12, "optB88-vdW": 1.39, "rev-vdW-DF2": 1.29}, "agreement": "The slab's 3 methods with dispersion span 0.27 eV, or 24% of r²SCAN+rVV10's value."}, {"quantity": "that top less the same reaction's on the clean face, each from its own reactants apart, in its own cell and at its own best site, which needn't be the same one", "eV": {"r²SCAN+rVV10": 3.67, "optB88-vdW": 2.86, "rev-vdW-DF2": 3.24}, "agreement": "The slab's 3 methods with dispersion agree on the sign, and span 0.81 eV, or 22% of r²SCAN+rVV10's value."}, {"quantity": "reaction energy with all the products on the surface, from the layer and the gas apart", "eV": {"r²SCAN+rVV10": -0.62, "optB88-vdW": -0.44, "rev-vdW-DF2": -0.18}, "agreement": "The slab's 3 methods with dispersion agree on the sign, and span 0.44 eV, or 71% of r²SCAN+rVV10's value."}], "states": [{"state": "the reaction's top", "energy_eV": 0.21, "lengths_Å": {"C177–H181": 1.55, "H181–Ru84": 1.96, "C177–Ru89": 2.33}, "height_of_its_Hf_above_the_undisturbed_layer's_highest_heavy_atom_Å": 0.9, "bonded_neighbours_Å": {"Ru84": "H181 1.96, 9 Ru at 2.55 to 2.77", "Ru89": "H181 1.69, C177 2.33, 9 Ru at 2.61 to 2.79", "C177": "H182 1.08, H183 1.09, C178 1.53, Ru89 2.33", "H181": "Ru89 1.69, Ru84 1.96"}, "bader_charges_e": {"Ru84": -0.05, "Ru89": 0.09, "C177": -0.16, "H181": -0.06}, "work_function_eV": 2.88, "dipole_e_Å": 1.96}, {"state": "the products on the surface", "energy_eV": -0.62, "lengths_Å": {"C177–H181": 3.71, "H181–Ru84": 1.91, "C177–Ru89": 2.46}, "height_of_its_Hf_above_the_undisturbed_layer's_highest_heavy_atom_Å": 0.6, "bonded_neighbours_Å": {"Ru84": "H181 1.91, 9 Ru at 2.55 to 2.73", "Ru89": "H182 1.99, C177 2.46, 9 Ru at 2.58 to 2.77", "C177": "H183 1.10, H182 1.14, C178 1.53, Ru88 2.18, Ru89 2.46", "H181": "Ru80 1.87, Ru84 1.91, Ru85 1.91"}, "bader_charges_e": {"Ru84": 0.04, "Ru89": 0.05, "C177": -0.26, "H181": -0.31}, "work_function_eV": 2.97, "dipole_e_Å": 1.89}], "positions_Å": {"the reaction's top": "Ru84 2.73 3.06 12.29; Ru89 1.43 5.47 12.40; Hf176 2.41 4.57 18.68; C177 1.91 5.49 14.68; C178 3.02 4.80 15.46; N179 3.04 5.21 16.86; C180 3.67 6.50 17.07; H181 2.15 4.45 13.54; H182 0.96 5.22 15.12; H183 2.05 6.57 14.72; H184 4.00 5.02 14.99; H185 2.91 3.71 15.41; H186 3.16 7.31 16.54; H187 3.67 6.78 18.14; H188 4.72 6.50 16.75; C189 -0.06 1.90 20.61; C190 0.05 2.53 19.23; N191 1.41 2.79 18.79; C192 2.17 1.57 18.56; H193 -1.11 1.76 20.88; H194 0.40 2.55 21.37; H195 0.43 0.93 20.66; H196 -0.45 1.88 18.49; H197 -0.49 3.47 19.22; H198 2.36 1.00 19.48; H199 3.15 1.81 18.13; H200 1.65 0.91 17.86; C201 4.22 4.37 22.37; C202 3.94 3.54 21.12; N203 4.06 4.27 19.86; C204 5.42 4.65 19.57; H205 5.25 4.73 22.39; H206 4.06 3.77 23.27; H207 3.56 5.24 22.40; H208 4.63 2.67 21.10; H209 2.93 3.12 21.18; H210 5.48 5.11 18.58; H211 6.09 3.77 19.56; H212 5.83 5.37 20.28; C213 -0.60 5.85 21.26; C214 0.89 5.89 20.92; N215 1.18 5.99 19.49; C216 0.82 7.27 18.93; H217 -0.74 5.77 22.34; H218 -1.09 5.00 20.79; H219 -1.11 6.76 20.93; H220 1.35 4.97 21.30; H221 1.37 6.72 21.46; H222 1.29 8.10 19.47; H223 -0.27 7.45 18.93; H224 1.14 7.32 17.88"}, "notes_on_the_results": {"doubts": ["Its saddle wasn't followed down to the reactants and the products.", "The search moved inhibitors by up to 4.3 Å across the face, and the energies include that. No barrier to those moves was calculated, so the layer may block more than this shows."]}}, {"sort": "scission of its Hf–NEtMe bond", "equation": "Hf(NEtMe)₄ → Hf(NEtMe)₃* + NEtMe*", "outcome": "DFT converged a saddle, which in the learned potential leads from the whole precursor to the products.", "doubts": ["Some of these results are doubtful; see the notes after them."], "values": [{"quantity": "energy of the saddle, from the layer and the gas apart", "eV": {"r²SCAN+rVV10": 1.62, "optB88-vdW": 1.66, "rev-vdW-DF2": 2.01}, "agreement": "The slab's 3 methods with dispersion agree on the sign, and span 0.39 eV, or 24% of r²SCAN+rVV10's value."}, {"quantity": "barrier, from the bound precursor to the saddle", "eV": {"r²SCAN+rVV10": 2.53, "optB88-vdW": 2.82, "rev-vdW-DF2": 2.77}, "agreement": "The slab's 3 methods with dispersion span 0.29 eV, or 11% of r²SCAN+rVV10's value."}, {"quantity": "that top less the same reaction's on the clean face, each from its own reactants apart, in its own cell and at its own best site, which needn't be the same one", "eV": {"r²SCAN+rVV10": 4.87, "optB88-vdW": 4.14, "rev-vdW-DF2": 4.49}, "agreement": "The slab's 3 methods with dispersion agree on the sign, and span 0.73 eV, or 15% of r²SCAN+rVV10's value."}, {"quantity": "reaction energy with all the products on the surface, from the layer and the gas apart", "eV": {"r²SCAN+rVV10": -0.03, "optB88-vdW": -0.14, "rev-vdW-DF2": 0.23}, "agreement": "The slab's 3 methods with dispersion disagree on the sign, and span 0.37 eV."}], "states": [{"state": "the reaction's top", "energy_eV": 1.62, "lengths_Å": {"Hf176–N191": 3.34, "N191–Ru84": 2.13}, "height_of_its_Hf_above_the_undisturbed_layer's_highest_heavy_atom_Å": 0.0, "bonded_neighbours_Å": {"Ru84": "N191 2.13, 9 Ru at 2.65 to 2.75", "Hf176": "N203 2.02, N215 2.02, N179 2.04, H197 2.20, O137 2.34", "N191": "C192 1.43, C190 1.43, Ru84 2.13"}, "bader_charges_e": {"Ru84": 0.19, "Hf176": 2.4, "N191": -1.07}, "work_function_eV": 2.04, "dipole_e_Å": 2.7}, {"state": "the products on the surface", "energy_eV": -0.03, "lengths_Å": {"Hf176–N191": 5.81, "N191–Ru84": 2.16}, "height_of_its_Hf_above_the_undisturbed_layer's_highest_heavy_atom_Å": 0.6, "bonded_neighbours_Å": {"Ru84": "N191 2.16, 9 Ru at 2.58 to 2.75", "Hf176": "N215 2.02, N203 2.03, N179 2.05, O147 2.19, O137 2.25, C204 2.85", "N191": "C192 1.45, C190 1.47, Ru84 2.16, Ru79 2.19"}, "bader_charges_e": {"Ru84": 0.12, "Hf176": 2.48, "N191": -1.05}, "work_function_eV": 1.95, "dipole_e_Å": 2.78}], "notes_on_the_results": {"doubts": ["The search moved inhibitors by up to 1.8 Å across the face, and the energies include that. No barrier to those moves was calculated, so the layer may block more than this shows."]}}, {"sort": "an attack at the O that anchors the inhibitor, with a ligand going to the face's Ru", "equation": "[C₆H₁₅O₃Si]* + Hf(NEtMe)₄ → NEtMe* + [C₆H₁₅O₃Si]Hf(NEtMe)₃*"}], "rates": {"celsius": [150, 250, 350], "gas_pressure_Pa": 10, "log10_collisions_with_a_site_per_second": [4.1, 4.1, 4.0], "the_whole_molecule": {"vibrations": "estimated", "entropy_of_adsorption_J_per_mol_K_at_250_C_and_1_bar": -241, "desorption": {"log10_prefactor_per_second_at_250_C": 20.4, "arrhenius_activation_energy_eV_at_250_C": {"r²SCAN+rVV10": 0.79, "optB88-vdW": 1.04}, "log10_rate_constant_per_second": {"r²SCAN+rVV10": [11.0, 12.8, "at once"], "rev-vdW-DF2": [12.8, "at once", "at once"], "optB88-vdW": [8.0, 10.4, 12.0], "spread": [4.8, null, null]}}, "log10_share_of_sites_taken_if_it_did_not_react": {"r²SCAN+rVV10": [-6.9, -8.7, -10.0], "rev-vdW-DF2": [-8.7, -10.2, -11.2], "optB88-vdW": [-3.9, -6.4, -8.0], "spread": [4.8, 3.8, 3.2]}}, "reactions": [{"equation": "Hf(NEtMe)₄ → C₁₂H₃₁HfN₄* + H*, by C–H scission", "note": "By r²SCAN+rVV10 at 150 °C its H could return within a second, so its rate holds only if that H is carried off.", "vibrations": "estimated", "over_its_transition_state_from_the_bound_molecule": {"log10_prefactor_per_second_at_250_C": 13.0, "arrhenius_activation_energy_eV_at_250_C": {"r²SCAN+rVV10": 0.92, "rev-vdW-DF2": 1.09, "optB88-vdW": 1.19}, "log10_rate_constant_per_second": {"r²SCAN+rVV10": [2.1, 4.1, 5.6], "rev-vdW-DF2": [0.0, 2.5, 4.2], "optB88-vdW": [-1.2, 1.5, 3.4], "spread": [3.3, 2.6, 2.2]}}, "log10_reverse_rate_constant_per_second": {"r²SCAN+rVV10": [3.0, 4.9, 6.3], "rev-vdW-DF2": [4.3, 6.0, 7.2], "optB88-vdW": [4.8, 6.4, 7.5], "spread": [1.8, 1.5, 1.2]}, "log10_chance_that_a_colliding_molecule_reacts_before_it_leaves": {"r²SCAN+rVV10": [-8.9, -8.7, -8.4], "rev-vdW-DF2": [-12.7, -11.7, -11.0], "optB88-vdW": [-9.2, -8.9, -8.6], "spread": [3.8, 3.0, 2.6]}, "log10_rate_per_site_per_second_if_it_were_the_only_reaction": {"r²SCAN+rVV10": [-4.8, -4.6, -4.4], "rev-vdW-DF2": [-8.6, -7.7, -7.0], "optB88-vdW": [-5.1, -4.8, -4.6], "spread": [3.8, 3.1, 2.6]}}, {"equation": "Hf(NEtMe)₄ → Hf(NEtMe)₃* + NEtMe*", "vibrations": "estimated", "over_its_transition_state_from_the_bound_molecule": {"log10_prefactor_per_second_at_250_C": 11.1, "log10_rate_constant_per_second": {"r²SCAN+rVV10": [-17.6, -12.2, -8.4], "rev-vdW-DF2": [-20.5, -14.5, -10.3], "optB88-vdW": [-21.1, -14.9, -10.7], "spread": [3.5, 2.7, 2.3]}}, "log10_rate_per_site_per_second_if_it_were_the_only_reaction": {"r²SCAN+rVV10": [-24.5, -20.9, -18.4], "rev-vdW-DF2": [-29.2, -24.7, -21.6], "optB88-vdW": [-25.0, -21.3, -18.7], "spread": [4.7, 3.8, 3.2]}}, {"equation": "[C₆H₁₅O₃Si]* + Hf(NEtMe)₄ → NEtMe* + [C₆H₁₅O₃Si]Hf(NEtMe)₃*, where the inhibitor's group is in square brackets", "vibrations": "estimated", "over_its_transition_state_from_the_bound_molecule": {"log10_prefactor_per_second_at_250_C": 9.9, "log10_rate_constant_per_second": {"r²SCAN+rVV10": [-21.1, -15.2, -11.2], "rev-vdW-DF2": [-24.0, -17.5, -13.1], "optB88-vdW": [-22.8, -16.5, -12.3], "spread": [2.9, 2.3, 1.9]}}, "log10_rate_per_site_per_second_if_it_were_the_only_reaction": {"r²SCAN+rVV10": [-28.0, -24.0, -21.2], "rev-vdW-DF2": [-32.7, -27.7, -24.3], "optB88-vdW": [-26.7, -22.9, -20.3], "spread": [6.0, 4.8, 4.0]}}]}}, "on_the_layer_with_one_molecule_missing": {"the_layer_alone": {"room_above_the_roomiest_site_Å": 4.0, "work_function_eV": 3.21, "dipole_e_Å": 1.7}, "binding": {"doubts": ["Some of these results are doubtful; see the notes after them."], "value": {"quantity": "adsorption energy of the whole precursor, which is negative where it binds", "eV": {"r²SCAN+rVV10": -2.3, "optB88-vdW": -1.8, "rev-vdW-DF2": -1.56}, "agreement": "The slab's 3 methods with dispersion agree on the sign, and span 0.74 eV, or 32% of r²SCAN+rVV10's value."}, "held_by": "bonding of its Hf to the face's Ru and bonding of its N to the face's Ru", "shortest_distances_Å": {"its Hf to the face's Ru": 2.83}, "height_of_its_Hf_above_the_undisturbed_layer's_highest_heavy_atom_Å": -2.8, "bader_charge_of_the_bound_molecule_e": 0.0, "notes_on_the_results": {"doubts": ["The search moved inhibitors by up to 2.9 Å across the face, and the energies include that. No barrier to those moves was calculated, so the layer may block more than this shows."]}}, "reactions": [{"sort": "scission of one of its C–H bonds", "equation": "Hf(NEtMe)₄ → C₁₂H₃₁HfN₄* + H*, by C–H scission", "outcome": "DFT converged a saddle, which in the learned potential leads from the whole precursor to the products. On the way in between the inhibitors, the potential found no hump that lay above both its own top of the reaction and a level 1.1 eV under the gas.", "values": [{"quantity": "energy of the saddle, from the layer and the gas apart", "eV": {"r²SCAN+rVV10": -1.4, "optB88-vdW": -0.69, "rev-vdW-DF2": -0.6}, "agreement": "The slab's 3 methods with dispersion agree on the sign, and span 0.80 eV, or 57% of r²SCAN+rVV10's value."}, {"quantity": "barrier, from the bound precursor to the saddle", "eV": {"r²SCAN+rVV10": 0.9, "optB88-vdW": 1.11, "rev-vdW-DF2": 0.96}, "agreement": "The slab's 3 methods with dispersion span 0.21 eV, or 23% of r²SCAN+rVV10's value."}, {"quantity": "that top less the same reaction's on the clean face, each from its own reactants apart, in its own cell and at its own best site, which needn't be the same one", "eV": {"r²SCAN+rVV10": 2.06, "optB88-vdW": 1.93, "rev-vdW-DF2": 2.11}, "agreement": "The slab's 3 methods with dispersion agree on the sign, and span 0.18 eV, or 9% of r²SCAN+rVV10's value."}, {"quantity": "reaction energy with all the products on the surface, from the layer and the gas apart", "eV": {"r²SCAN+rVV10": -2.24, "optB88-vdW": -1.52, "rev-vdW-DF2": -1.42}, "agreement": "The slab's 3 methods with dispersion agree on the sign, and span 0.82 eV, or 37% of r²SCAN+rVV10's value."}], "states": [{"state": "the reaction's top", "energy_eV": -1.4, "lengths_Å": {"C177–H183": 1.58, "H183–Ru79": 1.62, "C177–Ru79": 2.3}, "height_of_its_Hf_above_the_undisturbed_layer's_highest_heavy_atom_Å": -2.8, "bonded_neighbours_Å": {"Ru79": "H183 1.62, C177 2.30, 9 Ru at 2.64 to 2.74", "C177": "H184 1.10, N178 1.44, C176 1.52, Ru79 2.30", "H183": "Ru79 1.62"}, "bader_charges_e": {"Ru79": 0.04, "C177": 0.26, "H183": -0.04}, "work_function_eV": 2.76, "dipole_e_Å": 2.06}, {"state": "the products on the surface", "energy_eV": -2.24, "lengths_Å": {"C177–H183": 2.69, "H183–Ru79": 1.8, "C177–Ru79": 2.15}, "height_of_its_Hf_above_the_undisturbed_layer's_highest_heavy_atom_Å": -2.8, "bonded_neighbours_Å": {"Ru79": "H183 1.80, C177 2.15, 9 Ru at 2.57 to 2.83", "C177": "H184 1.15, N178 1.46, C176 1.52, Ru79 2.15, Ru80 2.48", "H183": "Ru79 1.80, Ru78 1.81, Ru99 1.85"}, "bader_charges_e": {"Ru79": 0.17, "C177": 0.16, "H183": -0.26}, "work_function_eV": 2.8, "dipole_e_Å": 2.03}], "positions_Å": {"the reaction's top": "Ru79 4.02 0.77 12.37; Ru91 1.33 -3.97 12.46; Ru96 -0.08 -1.53 12.43; Ru100 2.73 -1.58 12.41; Hf151 1.28 -2.27 14.82; C152 -0.93 0.39 16.46; C153 -0.64 0.09 15.00; N154 -0.59 -1.32 14.61; C155 -1.87 -1.92 14.95; H156 -0.23 -0.16 17.09; H157 -1.95 0.13 16.74; H158 -0.80 1.45 16.64; H159 -1.42 0.61 14.38; H160 0.31 0.54 14.70; H161 -1.90 -2.98 14.69; H162 -2.70 -1.41 14.40; H163 -2.11 -1.80 16.01; C164 1.81 -0.66 18.88; C165 2.27 -1.78 17.96; N166 1.33 -2.18 16.93; C167 0.17 -2.81 17.53; H168 1.62 0.26 18.32; H169 0.90 -0.92 19.43; H170 2.59 -0.44 19.62; H171 2.53 -2.66 18.59; H172 3.21 -1.47 17.49; H173 -0.43 -2.12 18.14; H174 -0.50 -3.21 16.77; H175 0.45 -3.65 18.18; C176 3.74 0.96 15.80; C177 3.28 0.30 14.51; N178 3.07 -1.12 14.58; C179 4.17 -1.81 15.20; H180 3.88 2.03 15.65; H181 3.01 0.79 16.59; H182 4.70 0.58 16.17; H183 4.69 0.34 13.79; H184 2.32 0.76 14.23; H185 3.87 -2.83 15.44; H186 5.06 -1.87 14.54; H187 4.48 -1.34 16.13; C188 2.30 -5.62 16.61; C189 2.31 -5.23 15.14; N190 1.19 -4.42 14.68; C191 -0.05 -5.12 15.02; H192 3.23 -6.16 16.85; H193 2.25 -4.74 17.25; H194 1.48 -6.29 16.87; H195 3.23 -4.71 14.90; H196 2.33 -6.17 14.53; H197 -0.05 -6.14 14.56; H198 -0.17 -5.26 16.10; H199 -0.93 -4.61 14.63"}}], "not_searched": ["No further reaction was searched, since in the learned potential the precursor reacts freely with the face itself."], "rates": {"celsius": [150, 250, 350], "gas_pressure_Pa": 10, "log10_collisions_with_a_site_per_second": [4.1, 4.1, 4.0], "the_whole_molecule": {"vibrations": "estimated", "entropy_of_adsorption_J_per_mol_K_at_250_C_and_1_bar": -338, "desorption": {"log10_prefactor_per_second_at_250_C": 25.5, "arrhenius_activation_energy_eV_at_250_C": {"r²SCAN+rVV10": 2.26, "rev-vdW-DF2": 1.52, "optB88-vdW": 1.75}, "log10_rate_constant_per_second": {"r²SCAN+rVV10": [-1.4, 3.8, 7.2], "rev-vdW-DF2": [7.4, 10.9, "at once"], "optB88-vdW": [4.6, 8.6, 11.3], "spread": [8.8, 7.1, null]}}, "log10_share_of_sites_taken_if_it_did_not_react": {"r²SCAN+rVV10": [0.0, -0.2, -3.2], "rev-vdW-DF2": [-3.3, -6.8, -9.2], "optB88-vdW": [-0.6, -4.5, -7.3], "spread": [3.3, 6.6, 6.0]}}, "reactions": [{"equation": "Hf(NEtMe)₄ → C₁₂H₃₁HfN₄* + H*, by C–H scission", "note": "By r²SCAN+rVV10 at 150 °C its H could return within a second, so its rate holds only if that H is carried off.", "vibrations": "estimated", "over_its_transition_state_from_the_bound_molecule": {"log10_prefactor_per_second_at_250_C": 12.5, "arrhenius_activation_energy_eV_at_250_C": {"r²SCAN+rVV10": 0.85, "rev-vdW-DF2": 0.92, "optB88-vdW": 1.06}, "log10_rate_constant_per_second": {"r²SCAN+rVV10": [2.3, 4.3, 5.6], "rev-vdW-DF2": [1.6, 3.7, 5.1], "optB88-vdW": [-0.2, 2.3, 3.9], "spread": [2.5, 2.0, 1.7]}}, "log10_reverse_rate_constant_per_second": {"r²SCAN+rVV10": [2.6, 4.6, 5.9], "rev-vdW-DF2": [2.7, 4.7, 6.0], "optB88-vdW": [2.7, 4.6, 6.0], "spread": [0.1, 0.1, 0.1]}, "log10_chance_that_a_colliding_molecule_reacts_before_it_leaves": {"r²SCAN+rVV10": [0.0, -0.1, -1.6], "rev-vdW-DF2": [-5.8, -7.2, -8.1], "optB88-vdW": [-4.7, -6.3, -7.4], "spread": [5.8, 7.1, 6.5]}, "log10_rate_per_site_per_second": {"r²SCAN+rVV10": [2.3, 3.8, 2.4], "rev-vdW-DF2": [-1.7, -3.2, -4.1], "optB88-vdW": [-0.7, -2.3, -3.4], "spread": [4.0, 7.0, 6.5]}}]}}, "run_times": ["annealing of the layer with the learned potential PET-MAD and D3(BJ), 2 runs (150 to 175 atoms): 318 to 450 s each on 16 vCPUs (AMD EPYC, Intel Xeon).", "search for the precursor's poses on the layer with the learned potential PET-MAD and D3(BJ), 2 runs (199 to 224 atoms): 975 to 1,000 s each on 16 vCPUs (Intel Xeon).", "search for the precursor's reaction in the layer with the learned potential PET-MAD and D3(BJ), 4 runs (199 to 224 atoms): 3,482 to 6,821 s each on 16 vCPUs (AMD EPYC, Intel Xeon).", "r²SCAN+rVV10 relaxation of a molecule in the DFT code, with the learned potential PET-MAD choosing the steps (49 atoms): 53 s on 16 vCPUs (AMD EPYC).", "r²SCAN+rVV10 single point of a molecule in the DFT code, with a search for lower electronic states (49 atoms): 85 s on 16 vCPUs (AMD EPYC).", "r²SCAN+rVV10 relaxation, with the learned potential PET-MAD choosing the steps, 20 runs (150 to 224 atoms): 123 to 1,163 s each on 16 vCPUs (AMD EPYC, Intel Xeon).", "anneals by molecular dynamics, and relaxations with a learned potential, and not DFT, 10 runs (199 to 224 atoms): 175 to 324 s each on one shared H100.", "a run of the DFT code that needed more memory, 24 runs (175 to 224 atoms): 316 to 3,609 s each on 16 vCPUs (AMD EPYC, Intel Xeon).", "r²SCAN+rVV10 single point, with a search for lower electronic states, 10 runs (175 to 224 atoms): 1,104 to 5,328 s each on 32 vCPUs (AMD EPYC, Intel Xeon).", "r²SCAN+rVV10 search for a saddle in the DFT code, with the learned potential PET-MAD choosing the steps, 7 runs (199 to 224 atoms): 484 to 5,777 s each on 16 vCPUs (AMD EPYC, Intel Xeon).", "rev-vdW-DF2 single point, with a search for lower electronic states, 5 runs (150 to 199 atoms): 874 to 1,542 s each on 16 vCPUs (AMD EPYC).", "optB88-vdW single point, with a search for lower electronic states, 5 runs (150 to 199 atoms): 894 to 2,415 s each on 16 vCPUs (AMD EPYC, Intel Xeon).", "rev-vdW-DF2 single point of a molecule in the DFT code, with a search for lower electronic states (49 atoms): 31 s on 16 vCPUs (AMD EPYC).", "optB88-vdW single point of a molecule in the DFT code, with a search for lower electronic states (49 atoms): 30 s on 16 vCPUs (AMD EPYC).", "rev-vdW-DF2 single point, with a search for lower electronic states, 7 runs (224 atoms): 478 to 1,816 s each on 32 vCPUs (AMD EPYC, Intel Xeon).", "optB88-vdW single point, with a search for lower electronic states, 7 runs (224 atoms): 483 to 1,353 s each on 32 vCPUs (AMD EPYC, Intel Xeon).", "r²SCAN+rVV10 single point, with a search for lower electronic states, 2 runs (150 to 199 atoms): 1,832 to 1,937 s each on 16 vCPUs (AMD EPYC)."]}